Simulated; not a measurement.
{"formula": "CrCoRh2", "space_group": "I4/mmm", "property": "Bader charges", "method": {"name": "r²SCAN, with Bader's analysis of the density", "program": "our DFT code", "known_error": "In our tests on over 100 crystals, our DFT code's and VASP's mean charges of an element differed by 0.01 e in the median, and by about 0.3 e at most, in perchlorates, where our DFT code's match a calculation with all the electrons."}, "notes": ["A Bader charge is not an oxidation state: in a salt it's usually smaller, and in an alloy it also counts how the atoms share the space.", "Our own script averages the atoms' charges, and gives any maximum of the density on a bond between two like atoms of a non-metal or metalloid to those atoms.", "Electrons between the atoms, as in an electride, count as an atom's unless the density has a maximum there.", "The remaining notes are on the crystal's structure and ground state.", "r²SCAN puts the magnetic metals Cr, Fe and Co too low in energy beside many of their compounds, so one that has been made can seem unstable, most of all where that element is among its competing phases.", "r²SCAN can give a metal moments that are too large, or that the real one lacks, and can choose the wrong order."], "structure": {"cell": {"a": 3.857, "c": 7.076}, "sites": [["Cr", "2a", 0, 0, 0], ["Co", "2b", 0, 0, 0.5], ["Rh", "4d", 0, 0.5, 0.25]], "relaxed_in": "r²SCAN", "starting_structure": "a calculated one from the Alexandria database"}, "values": {"mean_charges_e": {"Cr": 0.93, "Co": 0.27, "Rh": -0.6}, "mean_basin_volumes_Å3": {"Cr": 9.9, "Co": 10.9, "Rh": 15.9}}, "ground_state": {"method": "r²SCAN", "program": "our DFT code", "energy_above_hull_meV_per_atom": 46, "magnetic_order": "ferrimagnetic"}, "run_times": {"this_property": ["Our DFT code, r²SCAN single point with Bader charges (4 atoms, 3,888 k-points, spin-polarised): 92 s on 4 vCPUs (AMD EPYC)."]}}